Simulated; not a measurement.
{"formula": "Ba2Ag3InGe4", "space_group": "P-4m2", "property": "relaxed structure and formation energy", "method": {"name": "r²SCAN", "program": "dft", "known_error": "On alloys and other crystals with few anions or none in our tests, it missed measured formation enthalpies by 0.05 eV per atom and volumes by 1.5% on average. Its competing phases and elements may have used any of our builds. Put on one zero, their energies agreed within 0.13 meV per atom in nine of ten, but about one magnetic run in fifty ended in another state."}, "notes": ["A learned potential took the relaxation's first steps, and DFT finished it. No distortion of lower symmetry was looked for, except any that an order of spins or orbitals brings, so the crystal may be unstable against one.", "The hull is built from a list of measured and predicted phases of these elements, in the same method. Most of those were relaxed by a learned potential and then loosely by DFT, which in a few left the potential's cell as it was.", "In our tests the cohesive energies of 22 transition metals missed by 0.4 eV per atom on average, and a compound carries its elements' errors in proportion.", "The states at the Fermi level are averaged over about 0.1 eV.", "A label such as Ag1 counts that element's sites, in the structure's order.", "The formation energy is relative to bcc Ba, fcc Ag, tetragonal In and diamond Ge.", "Our list of phases has no other structure of this formula, so none was compared."], "structure": {"cell": {"a": 4.579, "c": 11.324}, "sites": [["Ba", "2g", 0, 0.5, 0.2577], ["Ag", "1a", 0, 0, 0], ["Ag", "2g", 0, 0.5, 0.6238], ["In", "1b", 0.5, 0.5, 0], ["Ge", "1c", 0.5, 0.5, 0.5], ["Ge", "1d", 0, 0, 0.5], ["Ge", "2g", 0, 0.5, 0.8587]], "relaxed_in": "r²SCAN", "before_relaxation": {"source": "a guess, made by putting other elements into a known structure and scaling its cell", "space_group": "P-4m2", "cell": {"a": 4.579, "c": 11.546}, "sites": [["Ba", "2g", 0, 0.5, 0.2509], ["Ag", "1a", 0, 0, 0], ["Ag", "2g", 0, 0.5, 0.6318], ["In", "1b", 0.5, 0.5, 0], ["Ge", "1c", 0.5, 0.5, 0.5], ["Ge", "1d", 0, 0, 0.5], ["Ge", "2g", 0, 0.5, 0.8604]]}}, "values": {"formation_energy_eV_per_atom": -0.349, "energy_above_hull_meV_per_atom": 53, "cohesive_energy_eV_per_atom": 3.41, "band_gap_eV": 0.0, "states_at_fermi_level_per_eV_per_atom": 0.35, "unenhanced_sommerfeld_coefficient_mJ_per_K2_per_mol_of_atoms": 0.83, "density_g_per_cm3": 7.02, "volume_Å3_per_atom": 23.75, "magnetic_order": "none", "dimensions_of_bonding": 3, "is_polar": false, "nearest_neighbours_Å": {"Ag–Ge": 2.66, "In–Ge": 2.79, "Ba–Ge": 3.5}, "neighbours": {"Ba": "8 Ge (4 at 3.50 and 4 at 3.57 Å), 6 Ag (4 at 3.51 and 2 at 3.71 Å) and 2 In at 3.71 Å", "Ag1": "4 Ge at 2.79 Å, 4 In at 3.24 Å and 4 Ba at 3.71 Å", "Ag2": "5 Ge (1 at 2.66 and 4 at 2.68 Å) and 4 Ba at 3.51 Å", "In": "4 Ge at 2.79 Å, 4 Ag at 3.24 Å and 4 Ba at 3.71 Å", "Ge1 and Ge2": "4 Ag at 2.68 Å, 4 Ge at 3.24 Å and 4 Ba at 3.57 Å", "Ge3": "3 Ag (1 at 2.66 and 2 at 2.79 Å), 2 In at 2.79 Å and 4 Ba at 3.50 Å"}, "lowest_mixture_of_other_formulas": [{"formula": "BaGe2", "space_group": "Pnma", "share_of_atoms": 0.4, "formation_energy_eV_per_atom": -0.631, "structure_is_from": "the Materials Project"}, {"formula": "BaAgIn2Ge", "space_group": "I4mm", "share_of_atoms": 0.25, "formation_energy_eV_per_atom": -0.465, "structure_is_by_analogy": true}, {"formula": "Ag", "share_of_atoms": 0.237}, {"formula": "Ba4Ag3Ge20", "space_group": "Pm-3n", "share_of_atoms": 0.113, "formation_energy_eV_per_atom": -0.297, "structure_is_from": "the Materials Project"}], "energy_above_that_mixture_meV_per_atom": 53}, "notes_on_the_results": {"notes": ["No lower state came from starting with parallel spins."]}, "run_times": {"relaxation_and_ground_state": ["The learned potential PET-MAD, first guess at the structure, which DFT may not use (10 atoms): 9 s on 4 vCPUs (Intel Xeon).", "r²SCAN single point, 5 runs (10 atoms): from 11 s (128 k-points, light settings) to 23 s (384 k-points) on 4 vCPUs (AMD EPYC), summing to 87 s.", "r²SCAN relaxation (10 atoms, 192 k-points, 4 steps): 13 s on 16 vCPUs (AMD EPYC).", "r²SCAN single point with band energies (10 atoms, 196 k-points, bands at 101 k-points): 16 s on 16 vCPUs (AMD EPYC).", "Together these used 14 vCPU-minutes."]}}